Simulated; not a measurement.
{"guest": "F", "face": "Ru(10-15)", "about": "F on the face and between the atoms under it. That bears on whether it gathers at the face of a growing film of Ru, or is buried in it. The face was cut from the crystal with a = 2.71, c = 4.28 Å. It has narrow (0001) terraces, between steps of both close-packed sorts.", "coverage": "5 F atoms in the cell, or 4.9 on each nm². One goes under the face while the others stay on their sites.", "method": "Plane-wave PAW DFT in VASP 6.6.1, with its usual datasets at 450 eV. rev-vdW-DF2 made the structures, from the proposals of the learned potential PET-MAD. RPBE, BEEF-vdW and r²SCAN+rVV10 are single points on those, with all lengths scaled to each one's own lattice. The face is an ideal one, in a small cell with no other defect, and energies are electronic unless they say otherwise. The slab is Ru78, 9.6 Å thick with its lowest 21 atoms held, in a cell of 1.01 nm² by 23.3 Å. Its k-mesh is 2×3 shifted for structures and 3×4 shifted for energies, which are extrapolated from a Gaussian smearing of 0.2 eV, and have a dipole correction. The slab's runs have no spin, and each state was tested for a magnet from one start in rev-vdW-DF2. Against rev-vdW-DF2's, lengths are +0.9% in RPBE, +0.8% in BEEF-vdW, -0.3% in r²SCAN+rVV10. A depth is measured from the surface that a ball of radius 4 Å traces as it rolls over the film's nuclei. An atom is on the face where that is negative, shallow down to 2.15 Å, and deep from there to 4.3 Å.", "search": "PET-MAD relaxed 64 layers on the lone atom's sites, and DFT 3 of them. The layer is the lowest whose atoms all stay apart and on the face. The atom that goes under is PET-MAD's most weakly bound, among those whose removal moves no other by over 0.9 Å, if there are any. PET-MAD relaxed 480 starts of that atom, on the face and under it, and found 103 minima that leave the other atoms on their sites. DFT relaxed the lowest few of each zone, and also started in up to three shallow holes where PET-MAD has no minimum. A zone's state is the lowest that ended there. Any structure in which whole planes of the film had slid was set aside, even if lower, since these values are for the unfaulted film. PET-MAD then tried 96 bands between near minima, and 48 pushes of the atom. A top is the highest saddle that DFT converged on the lowest route that was found between two states, and was followed down on both sides. A route may begin at any site on the face whose depth is less than −0.8 Å, since moves along the face are taken to be easier. A lower state or route may exist, and a hop this near the face needn't have the bulk's barrier. Last, as a test, each buried state with a film atom over 0.6 Å off its clean site was shaken at random, by about 0.08 Å an atom, and relaxed again. One such shake can miss an unstable state.", "known_errors": ["Our check against measurements, mostly quoted ones, had only lone atoms in pure metals, with no halogen and only two on a lattice site. It added the interstitials' zero-point energies. For the deepest H's energy against the enthalpy of solution in the bulk, in 14 cases (H), rev-vdW-DF2 was off by a mean 0.11 eV (24% of their mean size), and by 21% in the changes between them, which met our mark. The first figure is 42% in RPBE, 52% in BEEF-vdW and 23% in r²SCAN+rVV10. For the face's state against the deepest, beside the enthalpy of segregation, in 15 cases (C, S, Si and H), rev-vdW-DF2 was off by a mean 0.29 eV (23% of their mean size), and by 56% in the changes between them, which missed our mark. The first figure is 25% in RPBE, 25% in BEEF-vdW and 30% in r²SCAN+rVV10. Those on a lattice site were off by 0.70 eV (50%) and 0.75 eV (79%), against measurements that we had marked beforehand as weak.", "For the barriers against measured ones, most of which are of diffusion in the bulk and were set beside the inner hop's, in 15 cases (C, H, N and O), rev-vdW-DF2 was off by a mean 0.24 eV (18% of their mean size), and by 34% in the changes between them, which missed our mark. The first figure is 17% in RPBE, 19% in BEEF-vdW and 19% in r²SCAN+rVV10.", "In random samples, the differences between a case's states and tops moved by a mean 0.01 eV (1% of their mean size) and at most 0.10 eV, in 174 cases, with two more k-points each way in rev-vdW-DF2. Lone atoms' formation energies then moved by a mean 0.01 eV (1% of their mean size) and at most 0.14 eV, in 171 cases. The Bader charges' grid wasn't tested.", "Our DFT code, a second code with its own datasets, differed on the energies between states and tops by a mean 0.02 eV (1% of their mean size) and at most 0.14 eV, in 122 cases, and in r²SCAN+rVV10 by a mean 0.02 eV (1% of their mean size) and at most 0.15 eV, in 122 cases. It didn't repeat the formation energies.", "On lattice sites, a larger slab moved those differences in rev-vdW-DF2 by a mean 0.11 eV (13% of their mean size) and at most 0.53 eV, in 18 cases, and the formation energies by a mean 0.09 eV (5% of their mean size) and at most 0.59 eV, in 20 cases.", "Between the atoms, a larger slab moved those differences in rev-vdW-DF2 by a mean 0.08 eV (4% of their mean size) and at most 0.37 eV, in 9 cases, and the formation energies by a mean 0.05 eV (4% of their mean size) and at most 0.20 eV, in 9 cases.", "With three times the starts, on the same potential, 1 of 119 states and 1 of 15 tops were new or over 0.05 eV lower."], "states": {"on the face": {"mean_formation_energy_eV": {"from": "HF less ½ H2, in the gas", "rev-vdW-DF2": -0.77, "RPBE": -0.49, "BEEF-vdW": -0.69, "r²SCAN+rVV10": -0.93, "range": "0.44 eV, 61% of their mean size", "signs": "agree"}, "in_rev-vdW-DF2": {"depth_Å": -1.92, "height_over_the_clean_face's_outermost_atoms_Å": 1.31, "nearest_neighbours_Å": {"Ru": [2.22, 2.25, 2.26]}, "nearest_other_guest_Å": 3.06, "bader_charge_e": -0.62, "largest_move_of_a_film_atom_Å": 0.11, "strain_energy_of_the_film_without_its_guests_on_the_structures_mesh_eV": 0.28, "wavenumbers_cm-1": "125 146 377", "it_and_its_neighbours_Å": "F 0.00 0.00 1.31; Ru 0.82 0.09 -0.75; Ru -1.16 -1.44 0.01; Ru -1.45 1.16 0.02; F 5.00 0.40 1.50; F -1.28 -2.77 1.58; F 4.66 3.38 1.50; F -1.85 2.44 1.59"}}, "shallow": {"energy_over_that_on_the_face_eV": {"rev-vdW-DF2": 5.15, "RPBE": 5.18, "BEEF-vdW": 5.08, "r²SCAN+rVV10": 5.18, "range": "0.10 eV, 2% of their mean size", "signs": "agree"}, "in_rev-vdW-DF2": {"depth_Å": 1.37, "height_over_the_clean_face's_outermost_atoms_Å": -2.23, "nearest_neighbours_Å": {"Ru": [1.99, 2.04, 2.05, 2.07]}, "nearest_other_guest_Å": 4.3, "bader_charge_e": -0.67, "largest_move_of_a_film_atom_Å": 0.58, "strain_energy_of_the_film_without_its_guests_on_the_structures_mesh_eV": 3.03, "wavenumbers_cm-1": "373 418 521", "it_and_its_neighbours_Å": "F 0.00 0.00 -2.23; Ru -0.47 -0.03 -4.17; Ru -0.62 1.63 -1.16; Ru -0.26 -1.68 -1.10; Ru 2.05 0.24 -2.32; F -5.07 -0.66 1.49; F 1.57 -3.79 1.76; F -5.31 2.30 1.52; F 0.99 1.29 1.75"}}, "deep": {"energy_over_that_on_the_face_eV": {"rev-vdW-DF2": 5.63, "RPBE": 5.57, "BEEF-vdW": 5.48, "r²SCAN+rVV10": 5.63, "range": "0.15 eV, 3% of their mean size", "signs": "agree"}, "in_rev-vdW-DF2": {"depth_Å": 2.53, "height_over_the_clean_face's_outermost_atoms_Å": -3.47, "nearest_neighbours_Å": {"Ru": [2.0, 2.03, 2.03, 2.04]}, "nearest_other_guest_Å": 5.2, "bader_charge_e": -0.67, "largest_move_of_a_film_atom_Å": 0.79, "strain_energy_of_the_film_without_its_guests_on_the_structures_mesh_eV": 3.37, "wavenumbers_cm-1": "405 416 534", "it_and_its_neighbours_Å": "F 0.00 0.00 -3.47; Ru 0.37 0.05 -1.50; Ru -1.04 -1.64 -4.07; Ru 1.29 0.15 -5.03; Ru -1.36 1.39 -4.07; F 0.47 -0.02 1.71; F -6.04 -3.23 1.65; F -0.10 3.04 1.76; F 5.98 1.87 1.65"}}}, "barriers": {"rates": "By transition-state theory for one atom, at kT/h over the highest in free energy of the top and the two states, with no tunnelling or count of equivalent paths. Only that atom vibrates, harmonically and as in rev-vdW-DF2, with modes under 50 cm⁻¹ raised to that. At a top it has the two modes across its own motion.", "°C": [200, 300, 400], "from the face to the shallow state": {"route": "PET-MAD's route has 1 saddle. DFT tried the tops of 2 routes.", "inward": {"barrier_eV": {"rev-vdW-DF2": 5.36, "RPBE": 5.33, "BEEF-vdW": 5.19, "r²SCAN+rVV10": 5.47, "range": "0.28 eV, 5% of their mean size"}, "rev-vdW-DF2_zero_point_change_to_the_top_eV": 0.01, "rev-vdW-DF2_prefactor_at_300_°C_per_s": "1.7e+12", "log10_rate_constant_per_s": {"rev-vdW-DF2": [-45.0, -35.0, -28.0], "RPBE": [-44.6, -34.7, -27.8], "BEEF-vdW": [-43.1, -33.5, -26.7], "r²SCAN+rVV10": [-46.1, -35.9, -28.8], "range": [3.0, 2.4, 2.1]}}, "outward": {"barrier_eV": {"rev-vdW-DF2": 0.22, "RPBE": 0.15, "BEEF-vdW": 0.11, "r²SCAN+rVV10": 0.29, "range": "0.18 eV, 94% of their mean size"}, "rev-vdW-DF2_zero_point_change_to_the_top_eV": -0.04, "rev-vdW-DF2_prefactor_at_300_°C_per_s": "9.5e+12", "log10_rate_constant_per_s": {"rev-vdW-DF2": [11.0, 11.4, 11.7], "RPBE": [11.7, 12.0, 12.1], "BEEF-vdW": [12.1, 12.3, 12.4], "r²SCAN+rVV10": [10.2, 10.7, 11.1], "range": [1.9, 1.6, 1.3]}}, "top_in_rev-vdW-DF2": {"depth_Å": 1.15, "height_over_the_clean_face's_outermost_atoms_Å": -2.0, "nearest_neighbours_Å": {"Ru": [2.05, 2.12, 2.12, 2.31]}, "nearest_other_guest_Å": 4.32, "bader_charge_e": -0.69, "largest_move_of_a_film_atom_Å": 1.21, "strain_energy_of_the_film_without_its_guests_on_the_structures_mesh_eV": 3.42, "wavenumbers_cm-1": "332 407", "it_and_its_neighbours_Å": "F 0.00 0.00 -2.00; Ru -0.19 1.38 -0.49; Ru -0.07 -0.49 -4.06; Ru 0.20 -2.01 -1.34; Ru 2.27 -0.29 -2.35; F -4.74 -1.13 1.46; F 1.21 3.93 1.89; F -4.96 1.83 1.51; F 1.70 0.63 1.92"}, "minima_on_its_two_sides_in_rev-vdW-DF2": {"outer": {"is": "on the face", "depth_Å": -1.96, "eV_against_the_top_on_the_structures_mesh": -5.22}, "inner": {"is": "shallow", "depth_Å": 1.38, "eV_against_the_top_on_the_structures_mesh": -0.22}}}, "from the shallow state to the deep state": {"route": "PET-MAD's route has 5 saddles, of which DFT tried the highest 2. DFT tried the tops of 2 routes.", "inward": {"no_single_barrier_or_rate": "On PET-MAD the route passes a minimum 5.0 eV under this state, at a depth of -1.8 Å, from which it has to climb 6.1 eV. If it is that deep, it would hold the atom, and the top's height wouldn't give the time that this way takes.", "top_over_this_state_eV": {"rev-vdW-DF2": 1.3, "RPBE": 1.1, "BEEF-vdW": 1.12, "r²SCAN+rVV10": 1.27, "range": "0.20 eV, 17% of their mean size"}}, "outward": {"no_single_barrier_or_rate": "On PET-MAD the route passes a minimum 5.5 eV under this state, at a depth of -1.8 Å, from which it has to climb 5.3 eV. If it is that deep, it would hold the atom, and the top's height wouldn't give the time that this way takes.", "top_over_this_state_eV": {"rev-vdW-DF2": 0.81, "RPBE": 0.71, "BEEF-vdW": 0.72, "r²SCAN+rVV10": 0.81, "range": "0.10 eV, 13% of their mean size"}}, "top_in_rev-vdW-DF2": {"depth_Å": 1.56, "height_over_the_clean_face's_outermost_atoms_Å": -2.49, "nearest_neighbours_Å": {"Ru": [2.0, 2.01, 2.04, 2.18]}, "nearest_other_guest_Å": 4.52, "bader_charge_e": -0.68, "largest_move_of_a_film_atom_Å": 1.02, "strain_energy_of_the_film_without_its_guests_on_the_structures_mesh_eV": 4.75, "wavenumbers_cm-1": "431 517", "it_and_its_neighbours_Å": "F 0.00 0.00 -2.49; Ru -0.84 0.07 -4.30; Ru 0.72 1.83 -2.05; Ru 0.85 -1.45 -1.34; Ru -1.73 -0.04 -1.16; F 1.23 -1.14 1.75; F -5.48 -4.37 1.67; F 0.11 1.76 1.67; F -6.18 0.72 1.64"}, "minima_on_its_two_sides_in_rev-vdW-DF2": {"outer": {"is": "shallow", "depth_Å": 1.52, "eV_against_the_top_on_the_structures_mesh": -0.89}, "inner": {"is": "shallow", "depth_Å": 1.94, "eV_against_the_top_on_the_structures_mesh": -0.55}}}}, "doubts": ["Some of these results are doubtful; see the notes after them."], "notes_on_the_results": {"doubts": ["The top before the deep state may be too high, as another route couldn't be settled in DFT. The search hadn't ended after 67 DFT calculations."]}, "run_times": ["rev-vdW-DF2 single points on a crystal at several volumes in VASP (2 atoms): 370 s on 16 vCPUs (AMD EPYC).", "RPBE single points on a crystal at several volumes in VASP (2 atoms): 45 s on 16 vCPUs (AMD EPYC).", "BEEF-vdW single points on a crystal at several volumes in VASP (2 atoms): 384 s on 16 vCPUs (AMD EPYC).", "r²SCAN+rVV10 single points on a crystal at several volumes in VASP (2 atoms): 132 s on 16 vCPUs (AMD EPYC).", "a search with the learned potential PET-MAD, 9 runs (78 to 83 atoms): 19 to 4,333 s each on 16 vCPUs (AMD EPYC, Intel Xeon).", "rev-vdW-DF2 relaxation of a slab in VASP, with the learned potential PET-MAD choosing the steps, 25 runs (78 to 83 atoms): 1,803 to 13,918 s each on 16 vCPUs (AMD EPYC, Intel Xeon).", "rev-vdW-DF2 single point on a slab in VASP, with Bader's charges by critic2, 10 runs (78 to 83 atoms): 1,188 to 2,449 s each on 16 vCPUs (AMD EPYC, Intel Xeon).", "RPBE, BEEF-vdW and r²SCAN+rVV10 single points on a slab in VASP, 6 runs (78 to 83 atoms): 5,991 to 9,181 s each on 16 vCPUs (AMD EPYC, Intel Xeon).", "rev-vdW-DF2 test for spin in VASP (78 atoms): 2,540 s on 16 vCPUs (AMD EPYC).", "rev-vdW-DF2 test for spin, force constants of a guest, and single point without it in VASP, 5 runs (83 atoms): 3,812 to 7,292 s each on 16 vCPUs (AMD EPYC, Intel Xeon).", "rev-vdW-DF2 search for a saddle in VASP, with the learned potential PET-MAD choosing the steps, 5 runs (83 atoms): 5,493 to 7,292 s each on 16 vCPUs (AMD EPYC, Intel Xeon).", "rev-vdW-DF2 relaxations from a saddle's two sides in VASP, with the learned potential PET-MAD choosing the steps, 3 runs (83 atoms): 4,607 to 12,658 s each on 16 vCPUs (AMD EPYC, Intel Xeon).", "rev-vdW-DF2 band between two minima in VASP, with the learned potential PET-MAD choosing the steps (83 atoms): 29,205 s on 32 vCPUs (AMD EPYC).", "rev-vdW-DF2 relaxation of a molecule, and its single points in four functionals, in VASP, 2 runs (2 atoms): 132 to 278 s each on 16 vCPUs (AMD EPYC, Intel Xeon)."]}